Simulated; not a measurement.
{"material": "amorphous Si₀.₆Y₀.₄O₁.₈ on 3C-SiC", "family": "amorphous insulators on silicon, germanium and other cubic channels", "design": {"channel": "3C-SiC", "host": "Si", "guest": "Y", "share": 0.4, "nitrogen": 0}, "what": "one cell of amorphous Si₀.₆Y₀.₄O₁.₈", "formula": "Y16O72Si24", "method": "Quenched from the melt with the learned potential PET-MAD, which also gave the vibrations, and relaxed with its cell in r²SCAN (our DFT code). The gap with vibrations is from one snapshot, so its difference from the gap at rest is noisy. A gap is at Γ. It passes over one filled level for every 20 anions, and up to as many empty ones that are spread over fewer than ten atoms. The optical permittivity is from r²SCAN in VASP.", "check_against_measurements": {"summary": "This method failed its check, against internal photoemission from one group on 12 channels and photoemission from seven groups on silicon. Between channels, a change in the insulator's conduction edge over the channel's valence edge was 0.68 eV off (root mean square), where 0.5 was allowed and predicting no change gives 0.70. A change of insulator was 0.69 eV off for electrons, against 0.64, and 0.87 for holes, against 0.92. Without silica, both were about twice as far off as predicting no change. Against internal photoemission, the conduction edges of insulators other than silica lay 0.5 eV too low on silicon, on average, and 0.5 eV too high on germanium. Barriers for holes were 0.7 eV too high on average, and Al₂O₃'s and HfO₂'s on silicon 0.9 to 2.3 eV too high. Nine of the alloy channels weren't compared, SiGe among them. The channel's gap, which the barrier for electrons subtracts, is unchecked, as are the density, the permittivity and the bonds.", "properties": {}}, "caveats": ["By our own rule, a cell is partly crystallised if its cations' strongest Bragg peak is over half a perfect crystal's. Glassy ones have 0.15 to 0.4 of it, and some lie between.", "The hybrid's gaps of these glasses can miss those of real films by about 2 eV either way. Silica's is 9.9 eV against a measured 8.9 (Afanas'ev and Stesmans, 2000)."], "quench_ps": 13.8, "partly_crystallised": false, "density_g_cm3": 3.471, "optical_permittivity_zz": 2.757, "gap_ev": {"r2scan": 5.158, "hse06": 6.253, "dielectric_dependent_pbe0": 8.108, "dielectric_dependent_pbe0_with_vibrations": 7.855}, "cations": {"Si": {"anions_around": 4.0, "median_bond_angstrom": 1.63}, "Y": {"anions_around": 7.062, "median_bond_angstrom": 2.324}}, "largest_force_left_ev_angstrom": 0.037, "structure_from_learned_potential": {"lattice_angstrom": [[11.619, 0.0, 0.0], [0.0, 11.619, 0.0], [0.0, 0.0, 11.619]], "sites_fractional": [["O", 0.6993, 0.4787, 0.726], ["O", 0.9937, 0.3631, 0.0157], ["O", 0.7014, 0.2004, 0.634], ["Y", 0.8625, 0.8347, 0.9389], ["Si", 0.5378, 0.9433, 0.993], ["O", 0.0346, 0.1579, 0.9175], ["O", 0.7347, 0.5299, 0.1268], ["Si", 0.0046, 0.4224, 0.8886], ["Si", 0.0965, 0.8126, 0.1208], ["O", 0.6929, 0.3145, 0.0217], ["Si", 0.2648, 0.0731, 0.6075], ["O", 0.8875, 0.3976, 0.816], ["O", 0.9343, 0.9774, 0.8205], ["Si", 0.6455, 0.4361, 0.0745], ["Si", 0.0692, 0.6808, 0.5455], ["Si", 0.5294, 0.9116, 0.7121], ["Y", 0.1139, 0.7206, 0.8217], ["O", 0.6227, 0.1602, 0.2241], ["Si", 0.811, 0.501, 0.4015], ["O", 0.642, 0.8366, 0.7473], ["O", 0.5731, 0.6309, 0.6101], ["O", 0.715, 0.4197, 0.3493], ["Y", 0.7221, 0.3028, 0.8015], ["Y", 0.0017, 0.0761, 0.3024], ["O", 0.3227, 0.048, 0.7339], ["O", 0.4385, 0.3106, 0.3916], ["O", 0.2438, 0.9584, 0.5319], ["Si", 0.7133, 0.6344, 0.219], ["O", 0.2323, 0.7879, 0.1099], ["O", 0.4046, 0.6094, 0.0428], ["O", 0.2021, 0.0579, 0.3314], ["O", 0.5763, 0.4212, 0.5353], ["O", 0.8092, 0.1529, 0.898], ["O", 0.6331, 0.0997, 0.4517], ["O", 0.6388, 0.8478, 0.9644], ["Y", 0.2775, 0.9927, 0.1438], ["Y", 0.4018, 0.6591, 0.6784], ["O", 0.2578, 0.8406, 0.831], ["O", 0.5416, 0.4, 0.1608], ["O", 0.3126, 0.8658, 0.3177], ["O", 0.5855, 0.0707, 0.0099], ["Si", 0.9269, 0.1147, 0.8379], ["O", 0.9424, 0.4466, 0.4008], ["O", 0.9922, 0.0814, 0.5075], ["O", 0.1723, 0.6548, 0.4527], ["O", 0.4199, 0.4926, 0.8301], ["Y", 0.1849, 0.4498, 0.6704], ["Si", 0.324, 0.9564, 0.8434], ["O", 0.886, 0.8794, 0.3071], ["O", 0.5924, 0.4987, 0.9611], ["Y", 0.5075, 0.2522, 0.5605], ["O", 0.0296, 0.5688, 0.6184], ["O", 0.0292, 0.785, 0.0009], ["O", 0.8174, 0.1118, 0.3013], ["O", 0.7543, 0.7573, 0.1615], ["Si", 0.4237, 0.3514, 0.8146], ["Si", 0.6495, 0.5179, 0.6021], ["O", 0.0987, 0.7876, 0.628], ["Si", 0.9923, 0.7943, 0.3421], ["O", 0.4309, 0.8411, 0.6537], ["O", 0.0861, 0.9488, 0.1563], ["Y", 0.531, 0.4619, 0.3446], ["O", 0.0118, 0.561, 0.8773], ["O", 0.5134, 0.6838, 0.8563], ["O", 0.3455, 0.5695, 0.3224], ["O", 0.2349, 0.6041, 0.749], ["O", 0.1773, 0.4308, 0.4244], ["O", 0.1158, 0.3633, 0.8264], ["O", 0.4483, 0.8945, 0.0857], ["O", 0.2896, 0.0366, 0.9507], ["Si", 0.2622, 0.5491, 0.4306], ["Si", 0.636, 0.7514, 0.8588], ["Si", 0.6876, 0.0723, 0.5834], ["Y", 0.7722, 0.1483, 0.0935], ["O", 0.7817, 0.9751, 0.5876], ["O", 0.7779, 0.5398, 0.5358], ["Si", 0.0424, 0.2339, 0.044], ["Y", 0.2276, 0.2085, 0.8747], ["O", 0.1776, 0.2273, 0.0615], ["Si", 0.0242, 0.1758, 0.6011], ["O", 0.8072, 0.6188, 0.3229], ["Si", 0.2214, 0.9338, 0.3953], ["O", 0.9583, 0.1734, 0.1337], ["O", 0.0869, 0.8868, 0.3906], ["O", 0.0431, 0.3098, 0.5568], ["Si", 0.476, 0.5691, 0.9358], ["Y", 0.4934, 0.2232, 0.0969], ["O", 0.3334, 0.1635, 0.5296], ["Si", 0.7798, 0.8855, 0.2118], ["O", 0.1468, 0.1343, 0.6608], ["O", 0.5371, 0.3015, 0.7557], ["O", 0.8184, 0.9561, 0.0977], ["O", 0.039, 0.7333, 0.2268], ["O", 0.3186, 0.3185, 0.7282], ["O", 0.5665, 0.0299, 0.6503], ["O", 0.6727, 0.9441, 0.2808], ["Y", 0.2824, 0.2299, 0.3439], ["O", 0.3964, 0.2872, 0.9359], ["O", 0.9618, 0.7248, 0.4605], ["O", 0.7512, 0.6817, 0.8773], ["Si", 0.6834, 0.0819, 0.3206], ["Y", 0.8643, 0.5788, 0.7431], ["Si", 0.0501, 0.3632, 0.4226], ["O", 0.9369, 0.1744, 0.7106], ["O", 0.3303, 0.5277, 0.5497], ["O", 0.3637, 0.1513, 0.1966], ["Y", 0.3911, 0.7186, 0.1937], ["O", 0.4718, 0.9414, 0.8527], ["O", 0.5787, 0.6409, 0.2553], ["O", 0.9249, 0.7632, 0.7661], ["O", 0.0767, 0.2574, 0.3391], ["Y", 0.9432, 0.905, 0.6396]]}, "structure_after_r2scan": {"lattice_angstrom": [[11.846, 0.168, 0.059], [0.168, 11.599, -0.086], [0.059, -0.086, 11.314]], "sites_fractional": [["O", 0.6982, 0.4843, 0.7317], ["O", 0.9977, 0.3684, 0.0214], ["O", 0.7066, 0.1962, 0.6483], ["Y", 0.8631, 0.8377, 0.9312], ["Si", 0.5334, 0.9424, 0.9951], ["O", 0.0368, 0.1598, 0.9187], ["O", 0.7283, 0.5336, 0.1243], ["Si", 0.0054, 0.4248, 0.8901], ["Si", 0.0982, 0.8159, 0.116], ["O", 0.6962, 0.3136, 0.0259], ["Si", 0.2646, 0.0744, 0.6072], ["O", 0.8886, 0.4009, 0.8202], ["O", 0.9416, 0.9797, 0.8139], ["Si", 0.6441, 0.4358, 0.078], ["Si", 0.0704, 0.6783, 0.542], ["Si", 0.532, 0.9078, 0.7091], ["Y", 0.1144, 0.7211, 0.8192], ["O", 0.6236, 0.1633, 0.2288], ["Si", 0.8092, 0.5003, 0.3982], ["O", 0.6426, 0.8303, 0.7442], ["O", 0.5618, 0.6192, 0.597], ["O", 0.7146, 0.4226, 0.344], ["Y", 0.7226, 0.3084, 0.8094], ["Y", 0.0007, 0.0794, 0.302], ["O", 0.3224, 0.0475, 0.7344], ["O", 0.4318, 0.3156, 0.3952], ["O", 0.2364, 0.9572, 0.5371], ["Si", 0.7079, 0.6381, 0.2218], ["O", 0.2315, 0.7892, 0.1022], ["O", 0.4105, 0.6104, 0.0426], ["O", 0.199, 0.0584, 0.3333], ["O", 0.5869, 0.4069, 0.5381], ["O", 0.8142, 0.1532, 0.9013], ["O", 0.6325, 0.1055, 0.4596], ["O", 0.6345, 0.8455, 0.9677], ["Y", 0.2753, 0.993, 0.1445], ["Y", 0.3965, 0.662, 0.6758], ["O", 0.2661, 0.8325, 0.8205], ["O", 0.5411, 0.4022, 0.1647], ["O", 0.3054, 0.8618, 0.3193], ["O", 0.5792, 0.0692, 0.0103], ["Si", 0.9314, 0.1171, 0.8382], ["O", 0.9409, 0.4479, 0.3952], ["O", 0.9963, 0.0847, 0.5089], ["O", 0.1698, 0.6527, 0.4434], ["O", 0.4193, 0.4919, 0.8287], ["Y", 0.1888, 0.4472, 0.6696], ["Si", 0.3245, 0.9503, 0.8403], ["O", 0.8856, 0.8798, 0.3064], ["O", 0.5922, 0.4896, 0.9571], ["Y", 0.5032, 0.2485, 0.5646], ["O", 0.0338, 0.5664, 0.6142], ["O", 0.029, 0.7912, 0.9948], ["O", 0.816, 0.1121, 0.3065], ["O", 0.7496, 0.7587, 0.1631], ["Si", 0.4233, 0.3495, 0.8182], ["Si", 0.6488, 0.5122, 0.6029], ["O", 0.1024, 0.7843, 0.6266], ["Si", 0.993, 0.797, 0.3399], ["O", 0.438, 0.8412, 0.6438], ["O", 0.0858, 0.9517, 0.1563], ["Y", 0.5284, 0.4646, 0.3532], ["O", 0.0132, 0.5631, 0.8753], ["O", 0.5205, 0.6789, 0.8526], ["O", 0.3442, 0.5661, 0.3144], ["O", 0.2357, 0.6009, 0.7493], ["O", 0.176, 0.4299, 0.4188], ["O", 0.1167, 0.3625, 0.8264], ["O", 0.4446, 0.8952, 0.0889], ["O", 0.2834, 0.0306, 0.9503], ["Si", 0.2606, 0.5458, 0.4234], ["Si", 0.6382, 0.7481, 0.8598], ["Si", 0.6896, 0.0717, 0.5916], ["Y", 0.7742, 0.1495, 0.0973], ["O", 0.7833, 0.9729, 0.585], ["O", 0.7763, 0.5364, 0.5377], ["Si", 0.0411, 0.2363, 0.0486], ["Y", 0.2286, 0.2077, 0.8774], ["O", 0.1735, 0.2235, 0.0701], ["Si", 0.0278, 0.1817, 0.6025], ["O", 0.8031, 0.6209, 0.3246], ["Si", 0.2146, 0.9338, 0.3972], ["O", 0.9536, 0.1781, 0.1359], ["O", 0.0825, 0.8897, 0.3932], ["O", 0.044, 0.3147, 0.5558], ["Si", 0.4806, 0.5669, 0.9324], ["Y", 0.4935, 0.2235, 0.1027], ["O", 0.3356, 0.1569, 0.5253], ["Si", 0.7792, 0.8859, 0.2128], ["O", 0.1507, 0.1441, 0.6615], ["O", 0.5389, 0.2992, 0.7631], ["O", 0.8169, 0.9551, 0.0958], ["O", 0.0426, 0.7352, 0.2222], ["O", 0.3247, 0.3157, 0.7255], ["O", 0.5702, 0.029, 0.657], ["O", 0.6746, 0.9474, 0.2859], ["Y", 0.2811, 0.2307, 0.3437], ["O", 0.3907, 0.2884, 0.9417], ["O", 0.963, 0.7279, 0.4607], ["O", 0.755, 0.682, 0.8781], ["Si", 0.6846, 0.085, 0.3261], ["Y", 0.8654, 0.5782, 0.7396], ["Si", 0.0498, 0.3664, 0.4185], ["O", 0.9404, 0.1834, 0.7126], ["O", 0.3286, 0.5265, 0.5444], ["O", 0.3646, 0.1481, 0.197], ["Y", 0.3895, 0.72, 0.195], ["O", 0.4697, 0.9366, 0.8522], ["O", 0.576, 0.6449, 0.2612], ["O", 0.9235, 0.7634, 0.7576], ["O", 0.0769, 0.258, 0.334], ["Y", 0.946, 0.9048, 0.6282]]}, "run_times": ["r²SCAN and HSE06 on the channel's crystal in our DFT code (8 atoms): 9 s on 16 vCPUs (AMD EPYC).", "melt, quench and vibrations of the glass with PET-MAD, 6 runs (112 atoms): 1,840 to 2,457 s each on 4 vCPUs (AMD EPYC).", "r²SCAN relaxation of the glass in our DFT code, 6 runs (112 atoms): 93 to 392 s each on 16 vCPUs (AMD EPYC, Intel Xeon).", "levels of the glass in our DFT code, once with HSE06 and twice with dielectric-dependent PBE0, 6 runs (112 atoms): 180 to 493 s each on 16 vCPUs (AMD EPYC, Intel Xeon).", "melt and quench of the insulator on the channel with PET-MAD, 10 runs (234 atoms): 1,128 to 1,567 s each on 16 vCPUs (AMD EPYC).", "r²SCAN relaxation of the stack in our DFT code, 10 runs (234 atoms): 71 to 448 s each on 16 vCPUs (AMD EPYC, Intel Xeon)."]}